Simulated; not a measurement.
{"fragment": "SiH2I", "formula": "SiH2I", "covered_by": "Cl*, 9 in the cell, or 7.8 a nm²", "face": "NiSi₂(111)", "about": "Part of a network of reactions for the thermal atomic layer deposition of NiSi2 on itself. The slab was cut from the crystal at rev-vdW-DF2's lattice (a = 5.437 Å), and is 10.9 Å thick, with its lowest 50% of atoms held and Si outermost. In rev-vdW-DF2 it had the lowest surface energy of 18 endings of 9 low-index faces that aren't polar, each in its smallest cell, at chemical potentials midway between those of the film's equilibria with its two neighbouring solids. In rev-vdW-DF2's tests of this slab with Cl, CO and an adatom, a finer k-mesh than the energies' moved an energy of adsorption by up to 0.02 eV (2.5%), a wider cell (where the site was the same) by 0.009 eV (1.1%), and more held layers by 0.01 eV (1.2%), where the percentages are of those energies' mean size.", "method": "Plane-wave PAW DFT in our DFT code. rev-vdW-DF2 made the structures and vibrations, from starts that learned potentials proposed, and r²SCAN+rVV10, optB88-vdW and RPBE are single points on those structures. optB88-vdW is close kin to rev-vdW-DF2, so their agreement shows little. RPBE has no dispersion, so it binds large fragments too weakly, to the slab and to each other. A star marks what is adsorbed. Energies are electronic, with no zero-point energy unless they say so. PET-MAD ran with D3 dispersion. The slab is Ni36Si72, with its lowest 54 atoms held, in a cell of 1.15 nm² by 27.5 Å, with a dipole correction. Its k-mesh is 2×2 shifted for structures and 3×3 shifted for energies, which are extrapolated from a Gaussian smearing of 0.2 eV. Each energy had a search for lower electronic states. rev-vdW-DF2's also tested for a magnet, and the other methods have spin only where it found one. In a bond or a structure the slab's atoms are marked (s) and the layer's (l), and z is from the slab's highest atom under the layer alone. Atoms count as bonded within 1.22 times the sum of their covalent radii plus 0.1 Å, and hollows of different stacking aren't told apart. Wavenumbers are with the slab held still, so by the reduced mass the stretch of a bond to one of its atoms is too low, by up to about half where that atom is much the lighter. The layer is held still too, so the stretch of a heavy atom's bond to one of its light atoms can be several times too low. The layer's copies are spectators, and whatever the equation names is added to them. Every structure has that same count, which stay whole on the slab but are arranged anew, and its energy is taken against the layer alone, as its own search arranged it, which needn't be the lowest way. What is added can squeeze the spectators into the rest of a small cell, which can cost more than on a wide face at this coverage. Only a metal atom that is added, bare or in a complex, may bond to spectators, and not if one of its ligands is their like. Any other bond to one counts as another species, and so as another step. Whether such a layer would form, or last at a process's temperature, isn't tested here.", "the_layer_alone_in_rev-vdW-DF2": {"copies_by_their_bonds": {"Cl to 1 Si": 9}}, "known_errors": ["Against 9 binding energies of H, O and small molecules on Ru, Rh and Ir, derived from measurements, the mean absolute error was 0.33 eV (29% of the mean size) in rev-vdW-DF2, 0.49 (43%) in r²SCAN+rVV10, 0.33 (29%) in optB88-vdW and 0.29 (25%) in RPBE. In rev-vdW-DF2, all of them were too strong. RPBE's error is mostly that of NH₃ and two alkanes, which it binds too weakly or not at all. In rev-vdW-DF2, 7 differences between them of over 0.2 eV (0.61 on average) were 25% off, and 100% had the right sign. So rev-vdW-DF2 missed our pass mark (0.2 eV and 25%, with differences under 50% off and 85% right in sign). Trends between faces are barely tested. No measured case had a halogen, a precursor or a large ligand, or was on Mo or a compound.", "That check is of clean faces. Among spectators only two values were checked, water's binding among O on Ru and CO's barrier to burning among O on Rh (with 0.44 of a layer, against the measured 0.5), and the mean absolute error was 0.18 eV (20% of the mean size) in rev-vdW-DF2, 0.33 (37%) in r²SCAN+rVV10, 0.18 (21%) in optB88-vdW and 0.27 (30%) in RPBE. These are too few for a pass.", "A lower arrangement may exist. A fragment that is no step's reactant has seldom had such a start.", "Of 161 random states and tops on covered faces, a search twice as long from another seed found one lower by over 0.1 eV for 29 (18%), by 1.12 eV at most, and only a higher one for 25. It found one for 1 of the 2 that had none.", "In 14 random cases with no spin in the narrower cells, VASP's r²SCAN+rVV10 gave the saddles' heights over their two ends within 0.008 eV of this program's on average (1.0% of their mean size), and 0.04 eV at worst."], "search": "The learned potential PET-MAD relaxed 65 starts, and then 32 changes to the lowest. Some were set aside, as a spectator rose out of contact with the slab (17 starts); it bonded to a spectator (3 starts); it broke up (1 start). Another learned potential relaxed the lowest again. DFT relaxed 4 of the proposed structures.", "reaction": "SiH4(g) + HI(g) → SiH2I* + 1.5 H2(g)", "its_energy_eV": {"covered": {"rev-vdW-DF2": 0.06, "r²SCAN+rVV10": 0.14, "optB88-vdW": -0.02, "RPBE": 1.19, "range": "1.21 eV, 343% of their mean size (0.16 eV without RPBE)", "signs": "too near zero to tell"}, "clean": {"rev-vdW-DF2": -1.57, "r²SCAN+rVV10": -1.69, "optB88-vdW": -1.63, "RPBE": -0.93}}, "rise_from_the_clean_face_eV": {"rev-vdW-DF2": 1.63, "r²SCAN+rVV10": 1.83, "optB88-vdW": 1.6, "RPBE": 2.12, "range": "0.52 eV, 29% of their mean size (0.23 eV without RPBE)", "signs": "agree"}, "in_rev-vdW-DF2": {"bonded": "Si to 1 Si", "bonded_on_the_clean_face": "Si to 1 Si", "bonds_to_the_slab_Å": {"Si1–Si(s)": [2.45]}, "own_bonds_Å": {"Si1–H2": 1.48, "Si1–H3": 1.49, "Si1–I4": 2.48}, "bader_charge_e": 0.15, "bader_charges_e": {"Si1": 1.86, "H2": -0.61, "H3": -0.61, "I4": -0.48}, "work_function_eV": {"the_layer_alone": 5.79, "with_it": 5.73}, "wavenumbers_cm-1": "28 46 66 167 237 344 458 679 720 867 2172 2227", "to_the_nearest_spectators_Å": ["H3–Cl(l) 2.81", "Si1–Cl(l) 3.08", "Si1–Cl(l) 3.18"], "structure_Å": "Si1 0.00 0.00 3.08; H2 -1.31 -0.49 3.56; H3 1.11 -0.94 3.38; I4 0.49 1.98 4.49; Si(s) 0.33 0.48 0.70; Cl(l) 3.09 -2.44 2.07; Cl(l) -0.86 -2.77 2.05; Cl(l) 2.16 1.49 1.29"}, "notes_on_the_results": {"doubts": ["SiH2I*, with the layer, moves an atom of the slab by about 1.19 Å, so it doesn't simply lie on the face as that was cut."]}, "run_times": ["a search for a fragment's layers with the learned potential PET-MAD (126 atoms): 3,204 s on 16 vCPUs (AMD EPYC).", "anneals by molecular dynamics, and relaxations with a learned potential, and not DFT (117 atoms): 28 s on one shared H100.", "relaxations with a learned potential, and not DFT, 2 runs (117 to 121 atoms): 1 s each on one shared H100.", "rev-vdW-DF2 relaxation of a slab in our DFT code, 6 runs (117 to 121 atoms): 80 to 351 s each on 16 vCPUs (AMD EPYC, Intel Xeon).", "rev-vdW-DF2 single point on a slab in our DFT code, with a search for lower electronic states, 3 runs (117 to 121 atoms): 46 to 485 s each on 16 vCPUs (AMD EPYC, Intel Xeon).", "a search for a fragment's poses with the learned potential PET-MAD (112 atoms): 158 s on 16 vCPUs (AMD EPYC).", "a search for a fragment's poses among spectators with the learned potential PET-MAD (121 atoms): 385 s on 16 vCPUs (Intel Xeon).", "r²SCAN+rVV10 single point on a slab in our DFT code, with a search for lower electronic states, 2 runs (117 to 121 atoms): 271 to 304 s each on 16 vCPUs (AMD EPYC).", "optB88-vdW single point on a slab in our DFT code, with a search for lower electronic states, 2 runs (117 to 121 atoms): 77 to 90 s each on 16 vCPUs (AMD EPYC).", "RPBE single point on a slab in our DFT code, with a search for lower electronic states, 2 runs (117 to 121 atoms): 68 to 155 s each on 16 vCPUs (AMD EPYC, Intel Xeon).", "rev-vdW-DF2 force constants of an adsorbate by finite differences in our DFT code (121 atoms): 343 s on 16 vCPUs (AMD EPYC)."]}